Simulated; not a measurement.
{"series": "HfO2 with n Ce on cation sites, in a cell of 32 formula units, with the dopants filling adjacent cation planes in turn, normal to the polar phase's b axis, stress-free", "what_changes": "the number n", "about": "These values are gathered from the members' own records, and the series may have further members that aren't given here. A pair of members is compared in the methods that have both. The methods disagree on it if two put it in opposite orders, each by more than any stated margin, and it's otherwise too close to tell if one is within that margin. Signs are counted likewise. A percentage is null where the mean size is within the margin. Agreement between methods doesn't show that they're right.", "quantities": [{"quantity": "the monoclinic (P2₁/c) phase's energy over the polar phase's, in meV per formula unit", "methods_and_checks": ["DFT, from structures that the learned potential PET-MAD proposed. Each semilocal functional has its own relaxations, and any other method is a single point on those of r²SCAN+rVV10. The nearest checks against measurements follow, for r²SCAN+rVV10. The tetragonal phase's energy over the monoclinic's at 0 K, against the heats of that change in hot HfO2 and ZrO2: 28% too high on 2 values (mark 30%); the change is 98% off. This missed our marks. Whether the dopants with which one lab found a high remanent polarisation (Y, La, Sr, Ba, Nd, Sm and Er) favour polar over monoclinic HfO2, at 6.25%, more than those with a low one (Al, Ga, In, Mg, Co and Ni): 42 of 42 pairs go the right way. This met our marks. The order within either group wasn't tested. Which way HfO2's phases move with more Y, Sr, Ba, Mg or Ce, against experiment: 5 of 6 go the right way. This met our marks. The wrong one is Mg's."], "members": [{"member": "n = 0 (Hf32O64)", "r²SCAN+rVV10": -44.2, "r²SCAN": -61.7, "PBEsol": -60.8, "LDA": -49.6, "HSE06": -69.3, "RPA@r²SCAN": -45.1}, {"member": "n = 2 (Hf30Ce2O64)", "r²SCAN+rVV10": -28.9, "r²SCAN": -46.2, "PBEsol": -46.2, "LDA": -33.9, "HSE06": -55.1}, {"member": "n = 4 (Hf28Ce4O64)", "note": "No value, as the monoclinic phase distorted past our own limits for counting it as that phase."}], "agreement": {"margin": 2.0, "all methods": {"on_each_member's_sign": {"agree": 2, "disagree": 0}, "on_each_pair's_order": {"agree": 1, "disagree": 0}}, "r²SCAN against r²SCAN+rVV10": {"on_each_member's_sign": {"agree": 2, "disagree": 0}, "on_each_pair's_order": {"agree": 1, "disagree": 0}, "mean_difference": -17.4, "mean_absolute_difference_as_percent_of_the_mean_size": 47.6, "mean_absolute_difference_in_changes_between_members_as_percent_of_their_mean_size": 1.3}, "PBEsol against r²SCAN+rVV10": {"on_each_member's_sign": {"agree": 2, "disagree": 0}, "on_each_pair's_order": {"agree": 1, "disagree": 0}, "mean_difference": -16.9, "mean_absolute_difference_as_percent_of_the_mean_size": 46.4, "mean_absolute_difference_in_changes_between_members_as_percent_of_their_mean_size": 4.6}, "LDA against r²SCAN+rVV10": {"on_each_member's_sign": {"agree": 2, "disagree": 0}, "on_each_pair's_order": {"agree": 1, "disagree": 0}, "mean_difference": -5.2, "mean_absolute_difference_as_percent_of_the_mean_size": 14.2, "mean_absolute_difference_in_changes_between_members_as_percent_of_their_mean_size": 2.6}, "HSE06 against r²SCAN+rVV10": {"on_each_member's_sign": {"agree": 2, "disagree": 0}, "on_each_pair's_order": {"agree": 1, "disagree": 0}, "mean_difference": -25.6, "mean_absolute_difference_as_percent_of_the_mean_size": 70.2, "mean_absolute_difference_in_changes_between_members_as_percent_of_their_mean_size": 7.2}}}, {"quantity": "the tetragonal (P4₂/nmc) phase's energy over the polar phase's, in meV per formula unit", "methods_and_checks": ["DFT, from structures that the learned potential PET-MAD proposed. Each semilocal functional has its own relaxations, and any other method is a single point on those of r²SCAN+rVV10. The nearest checks against measurements follow, for r²SCAN+rVV10. The tetragonal phase's energy over the monoclinic's at 0 K, against the heats of that change in hot HfO2 and ZrO2: 28% too high on 2 values (mark 30%); the change is 98% off. This missed our marks. Whether the dopants with which one lab found a high remanent polarisation (Y, La, Sr, Ba, Nd, Sm and Er) favour polar over monoclinic HfO2, at 6.25%, more than those with a low one (Al, Ga, In, Mg, Co and Ni): 42 of 42 pairs go the right way. This met our marks. The order within either group wasn't tested. Which way HfO2's phases move with more Y, Sr, Ba, Mg or Ce, against experiment: 5 of 6 go the right way. This met our marks. The wrong one is Mg's."], "members": [{"member": "n = 0 (Hf32O64)", "r²SCAN+rVV10": 81.3, "r²SCAN": 82.7, "PBEsol": 75.3, "LDA": 68.3, "HSE06": 77.2, "RPA@r²SCAN": 74.4}, {"member": "n = 2 (Hf30Ce2O64)", "r²SCAN+rVV10": 69.5, "r²SCAN": 71.8, "PBEsol": 62.1, "LDA": 53.1, "HSE06": 65.6}, {"member": "n = 4 (Hf28Ce4O64)", "note": "Its own record lists a doubt. Of the Hf and Zr that could have eight bonds in the tetragonal cell, fewer keep them in r²SCAN (50%) than in r²SCAN+rVV10 (100%). So that cell has distorted there, and part of the difference between the functionals is one of structure.", "PBEsol": 44.9, "LDA": 35.0, "HSE06": 50.9}]}, {"quantity": "the polar phase's gap, in eV", "methods_and_checks": ["DFT, from structures that the learned potential PET-MAD proposed. Each semilocal functional has its own relaxations, and any other method is a single point on those of r²SCAN+rVV10. The gap counts a defect's level. The nearest checks against measurements follow. The HSE06 gap, against a film of Hf0.5Zr0.5O2: 6% too high on 1 value (mark 10%). This met our marks."], "members": [{"member": "n = 0 (Hf32O64)", "r²SCAN+rVV10": 4.98, "r²SCAN": 4.98, "PBEsol": 4.38, "LDA": 4.37, "HSE06": 6.14, "G₀W₀@r²SCAN": 6.47}, {"member": "n = 2 (Hf30Ce2O64)", "r²SCAN+rVV10": 2.42, "r²SCAN": 2.37, "PBEsol": 2.13, "LDA": 2.19, "HSE06": 4.04}, {"member": "n = 4 (Hf28Ce4O64)", "r²SCAN+rVV10": 2.35, "r²SCAN": 2.31, "PBEsol": 2.06, "LDA": 2.12, "HSE06": 3.93}], "agreement": {"margin": 0.03, "all methods": {"on_each_member's_sign": {"agree": 3, "disagree": 0}, "on_each_pair's_order": {"agree": 3, "disagree": 0}}, "r²SCAN against r²SCAN+rVV10": {"on_each_member's_sign": {"agree": 3, "disagree": 0}, "on_each_pair's_order": {"agree": 3, "disagree": 0}, "mean_difference": -0.03, "mean_absolute_difference_as_percent_of_the_mean_size": 0.9, "mean_absolute_difference_in_changes_between_members_as_percent_of_their_mean_size": 1.9}, "PBEsol against r²SCAN+rVV10": {"on_each_member's_sign": {"agree": 3, "disagree": 0}, "on_each_pair's_order": {"agree": 3, "disagree": 0}, "mean_difference": -0.393, "mean_absolute_difference_as_percent_of_the_mean_size": 12.1, "mean_absolute_difference_in_changes_between_members_as_percent_of_their_mean_size": 11.8}, "LDA against r²SCAN+rVV10": {"on_each_member's_sign": {"agree": 3, "disagree": 0}, "on_each_pair's_order": {"agree": 3, "disagree": 0}, "mean_difference": -0.357, "mean_absolute_difference_as_percent_of_the_mean_size": 11.0, "mean_absolute_difference_in_changes_between_members_as_percent_of_their_mean_size": 14.4}, "HSE06 against r²SCAN+rVV10": {"on_each_member's_sign": {"agree": 3, "disagree": 0}, "on_each_pair's_order": {"agree": 3, "disagree": 0}, "mean_difference": 1.45, "mean_absolute_difference_as_percent_of_the_mean_size": 44.7, "mean_absolute_difference_in_changes_between_members_as_percent_of_their_mean_size": 17.5}}}, {"quantity": "the barrier to uniform reversal by the tetragonal structure, in meV per formula unit", "methods_and_checks": ["DFT, from structures that the learned potential PET-MAD proposed. Each semilocal functional has its own relaxations, and any other method is a single point on those of r²SCAN+rVV10. A barrier is its top over the starting state, so it leaves out the larger climb from any lower structure on the way. Barriers have no measured values. The nearest checks against measurements follow, for r²SCAN+rVV10. The steepest slope of a uniform reversal's energy against its polarisation, on the route where it's least, against the coercive fields along c of (111) HfO2 films with Ce, Y or Zr: 7.7 times as large on 5 values (mark 50%). This missed our marks. Films switch by nuclei and moving walls."], "members": [{"member": "n = 0 (Hf32O64)", "r²SCAN+rVV10": 85.6, "r²SCAN": 84.6, "PBEsol": 79.8, "LDA": 78.9, "HSE06": 80.2, "RPA@r²SCAN": 83.9}, {"member": "n = 2 (Hf30Ce2O64)", "r²SCAN+rVV10": 74.4, "r²SCAN": 73.9, "PBEsol": 67.4, "LDA": 65.5, "HSE06": 68.6}, {"member": "n = 4 (Hf28Ce4O64)", "r²SCAN+rVV10": 57.4, "r²SCAN": 57.8, "PBEsol": 50.2, "LDA": 47.0, "HSE06": 53.4}], "agreement": {"margin": 2.0, "all methods": {"on_each_member's_sign": {"agree": 3, "disagree": 0}, "on_each_pair's_order": {"agree": 3, "disagree": 0}}, "r²SCAN against r²SCAN+rVV10": {"on_each_member's_sign": {"agree": 3, "disagree": 0}, "on_each_pair's_order": {"agree": 3, "disagree": 0}, "mean_difference": -0.367, "mean_absolute_difference_as_percent_of_the_mean_size": 0.9, "mean_absolute_difference_in_changes_between_members_as_percent_of_their_mean_size": 5.0}, "PBEsol against r²SCAN+rVV10": {"on_each_member's_sign": {"agree": 3, "disagree": 0}, "on_each_pair's_order": {"agree": 3, "disagree": 0}, "mean_difference": -6.67, "mean_absolute_difference_as_percent_of_the_mean_size": 9.2, "mean_absolute_difference_in_changes_between_members_as_percent_of_their_mean_size": 5.0}, "LDA against r²SCAN+rVV10": {"on_each_member's_sign": {"agree": 3, "disagree": 0}, "on_each_pair's_order": {"agree": 3, "disagree": 0}, "mean_difference": -8.67, "mean_absolute_difference_as_percent_of_the_mean_size": 12.0, "mean_absolute_difference_in_changes_between_members_as_percent_of_their_mean_size": 13.1}, "HSE06 against r²SCAN+rVV10": {"on_each_member's_sign": {"agree": 3, "disagree": 0}, "on_each_pair's_order": {"agree": 3, "disagree": 0}, "mean_difference": -5.07, "mean_absolute_difference_as_percent_of_the_mean_size": 7.0, "mean_absolute_difference_in_changes_between_members_as_percent_of_their_mean_size": 6.4}}}, {"quantity": "the barrier to uniform reversal across the cation planes, in meV per formula unit", "methods_and_checks": ["DFT, from structures that the learned potential PET-MAD proposed. Each semilocal functional has its own relaxations, and any other method is a single point on those of r²SCAN+rVV10. A barrier is its top over the starting state, so it leaves out the larger climb from any lower structure on the way. Barriers have no measured values. The nearest checks against measurements follow, for r²SCAN+rVV10. The steepest slope of a uniform reversal's energy against its polarisation, on the route where it's least, against the coercive fields along c of (111) HfO2 films with Ce, Y or Zr: 7.7 times as large on 5 values (mark 50%). This missed our marks. Films switch by nuclei and moving walls."], "members": [{"member": "n = 0 (Hf32O64)", "r²SCAN+rVV10": 167.7, "r²SCAN": 182.0, "PBEsol": 170.5, "LDA": 166.2, "HSE06": 200.1, "RPA@r²SCAN": 180.2}, {"member": "n = 2 (Hf30Ce2O64)", "r²SCAN+rVV10": 168.3, "r²SCAN": 182.1, "PBEsol": 171.2, "LDA": 167.8, "HSE06": 199.2}, {"member": "n = 4 (Hf28Ce4O64)", "note": "Its own record lists a doubt. In LDA the band across the cation planes settled on another way than in r²SCAN+rVV10, so its top (154.7 meV per formula unit) isn't counted as this route's barrier.", "r²SCAN+rVV10": 162.0, "r²SCAN": 175.5, "PBEsol": 162.0, "HSE06": 193.6}], "agreement": {"margin": 2.0, "all methods": {"on_each_member's_sign": {"agree": 3, "disagree": 0}, "on_each_pair's_order": {"agree": 2, "disagree": 0, "too_close_to_tell": 1}}, "r²SCAN against r²SCAN+rVV10": {"on_each_member's_sign": {"agree": 3, "disagree": 0}, "on_each_pair's_order": {"agree": 2, "disagree": 0, "too_close_to_tell": 1}, "mean_difference": 13.9, "mean_absolute_difference_as_percent_of_the_mean_size": 8.4, "mean_absolute_difference_in_changes_between_members_as_percent_of_their_mean_size": 12.7}, "PBEsol against r²SCAN+rVV10": {"on_each_member's_sign": {"agree": 3, "disagree": 0}, "on_each_pair's_order": {"agree": 2, "disagree": 0, "too_close_to_tell": 1}, "mean_difference": 1.9, "mean_absolute_difference_as_percent_of_the_mean_size": 1.1, "mean_absolute_difference_in_changes_between_members_as_percent_of_their_mean_size": 46.0}, "HSE06 against r²SCAN+rVV10": {"on_each_member's_sign": {"agree": 3, "disagree": 0}, "on_each_pair's_order": {"agree": 2, "disagree": 0, "too_close_to_tell": 1}, "mean_difference": 31.6, "mean_absolute_difference_as_percent_of_the_mean_size": 19.1, "mean_absolute_difference_in_changes_between_members_as_percent_of_their_mean_size": 23.8}, "LDA against r²SCAN+rVV10": {"on_each_member's_sign": {"agree": 2, "disagree": 0}, "on_each_pair's_order": {"agree": 0, "disagree": 0, "too_close_to_tell": 1}, "mean_difference": -1.0, "mean_absolute_difference_as_percent_of_the_mean_size": 0.6, "mean_absolute_difference_in_changes_between_members_as_percent_of_their_mean_size": null}}}, {"quantity": "the barrier on the lowest free path found, in meV per formula unit", "methods_and_checks": ["DFT, from structures that the learned potential PET-MAD proposed. Each semilocal functional has its own relaxations, and any other method is a single point on those of r²SCAN+rVV10. A barrier is its top over the starting state, so it leaves out the larger climb from any lower structure on the way. On a free path the rows of atoms needn't reverse in step, so its barrier depends on the cell's size. The main method is r²SCAN+rVV10. The other methods have only the saddle that is highest in the main one. Barriers have no measured values. The nearest checks against measurements follow, for r²SCAN+rVV10. The steepest slope of a uniform reversal's energy against its polarisation, on the route where it's least, against the coercive fields along c of (111) HfO2 films with Ce, Y or Zr: 7.7 times as large on 5 values (mark 50%). This missed our marks. Films switch by nuclei and moving walls."], "members": [{"member": "n = 0 (Hf32O64)", "r²SCAN+rVV10": 60.9, "r²SCAN": 65.4, "PBEsol": 60.0, "LDA": 59.7}, {"member": "n = 2 (Hf30Ce2O64)", "r²SCAN+rVV10": 61.6, "r²SCAN": 65.0, "PBEsol": 59.9, "LDA": 60.5}, {"member": "n = 4 (Hf28Ce4O64)", "r²SCAN+rVV10": 50.9, "PBEsol": 49.5, "LDA": 49.6}]}, {"quantity": "the polarisation that reverses by the tetragonal structure, in μC/cm²", "methods_and_checks": ["DFT, from structures that the learned potential PET-MAD proposed. Each semilocal functional has its own relaxations, and any other method is a single point on those of r²SCAN+rVV10. The nearest checks against measurements follow, for r²SCAN+rVV10. The polarisation by the tetragonal route, against spontaneous ones inferred from Y-doped HfO2 films: 12% off on 3 values (mark 20%). This met our marks. That polarisation, against √3 times the remanent one of (111) HfO2 films with Ce, Y or Zr: 2.1 times as large on 5 values (mark 20%); the changes are 46% off; 2 of 2 go the right way. This missed our marks. A remanent value counts only the part of a film that is polar and switches."], "members": [{"member": "n = 0 (Hf32O64)", "r²SCAN+rVV10": 53.9, "r²SCAN": 52.2, "PBEsol": 54.4, "LDA": 56.9}, {"member": "n = 2 (Hf30Ce2O64)", "r²SCAN+rVV10": 52.0, "r²SCAN": 49.9, "PBEsol": 52.0, "LDA": 54.4}, {"member": "n = 4 (Hf28Ce4O64)", "r²SCAN+rVV10": 48.1, "r²SCAN": 46.1, "PBEsol": 47.8, "LDA": 49.7}], "agreement": {"margin": 0.3, "all methods": {"on_each_member's_sign": {"agree": 3, "disagree": 0}, "on_each_pair's_order": {"agree": 3, "disagree": 0}}, "r²SCAN against r²SCAN+rVV10": {"on_each_member's_sign": {"agree": 3, "disagree": 0}, "on_each_pair's_order": {"agree": 3, "disagree": 0}, "mean_difference": -1.93, "mean_absolute_difference_as_percent_of_the_mean_size": 3.8, "mean_absolute_difference_in_changes_between_members_as_percent_of_their_mean_size": 6.9}, "PBEsol against r²SCAN+rVV10": {"on_each_member's_sign": {"agree": 3, "disagree": 0}, "on_each_pair's_order": {"agree": 3, "disagree": 0}, "mean_difference": 0.0667, "mean_absolute_difference_as_percent_of_the_mean_size": 0.5, "mean_absolute_difference_in_changes_between_members_as_percent_of_their_mean_size": 13.8}, "LDA against r²SCAN+rVV10": {"on_each_member's_sign": {"agree": 3, "disagree": 0}, "on_each_pair's_order": {"agree": 3, "disagree": 0}, "mean_difference": 2.33, "mean_absolute_difference_as_percent_of_the_mean_size": 4.5, "mean_absolute_difference_in_changes_between_members_as_percent_of_their_mean_size": 24.1}}}, {"quantity": "the polarisation that reverses across the cation planes, in μC/cm²", "methods_and_checks": ["DFT, from structures that the learned potential PET-MAD proposed. Each semilocal functional has its own relaxations, and any other method is a single point on those of r²SCAN+rVV10. The nearest checks against measurements follow, for r²SCAN+rVV10. The polarisation by the tetragonal route, against spontaneous ones inferred from Y-doped HfO2 films: 12% off on 3 values (mark 20%). This met our marks. That polarisation, against √3 times the remanent one of (111) HfO2 films with Ce, Y or Zr: 2.1 times as large on 5 values (mark 20%); the changes are 46% off; 2 of 2 go the right way. This missed our marks. A remanent value counts only the part of a film that is polar and switches."], "members": [{"member": "n = 0 (Hf32O64)", "r²SCAN+rVV10": 68.2, "r²SCAN": 69.3, "PBEsol": 67.7, "LDA": 67.4}, {"member": "n = 2 (Hf30Ce2O64)", "r²SCAN+rVV10": 68.9, "r²SCAN": 70.4, "PBEsol": 69.0, "LDA": 68.6}, {"member": "n = 4 (Hf28Ce4O64)", "r²SCAN+rVV10": 71.7, "r²SCAN": 73.1, "PBEsol": 72.2, "LDA": 72.4}], "agreement": {"margin": 0.3, "all methods": {"on_each_member's_sign": {"agree": 3, "disagree": 0}, "on_each_pair's_order": {"agree": 3, "disagree": 0}}, "r²SCAN against r²SCAN+rVV10": {"on_each_member's_sign": {"agree": 3, "disagree": 0}, "on_each_pair's_order": {"agree": 3, "disagree": 0}, "mean_difference": 1.33, "mean_absolute_difference_as_percent_of_the_mean_size": 1.9, "mean_absolute_difference_in_changes_between_members_as_percent_of_their_mean_size": 11.4}, "PBEsol against r²SCAN+rVV10": {"on_each_member's_sign": {"agree": 3, "disagree": 0}, "on_each_pair's_order": {"agree": 3, "disagree": 0}, "mean_difference": 0.0333, "mean_absolute_difference_as_percent_of_the_mean_size": 0.5, "mean_absolute_difference_in_changes_between_members_as_percent_of_their_mean_size": 28.6}, "LDA against r²SCAN+rVV10": {"on_each_member's_sign": {"agree": 3, "disagree": 0}, "on_each_pair's_order": {"agree": 3, "disagree": 0}, "mean_difference": -0.133, "mean_absolute_difference_as_percent_of_the_mean_size": 0.9, "mean_absolute_difference_in_changes_between_members_as_percent_of_their_mean_size": 42.9}}}]}